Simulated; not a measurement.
{"formula": "Cs2NaPmCl6", "space_group": "Fm-3m", "property": "relaxed structure and formation energy", "method": {"name": "r²SCAN+rVV10", "program": "our DFT code"}, "notes": ["A learned potential took the relaxation's first steps, and DFT finished it. No distortion of lower symmetry was looked for, except any that an order of spins or orbitals brings, so the crystal may be unstable against one.", "The hull is built from a list of measured and predicted phases of these elements, in the same method. Most of those were relaxed by a learned potential and then loosely by DFT, which in a few left the potential's cell as it was.", "The density takes Pm's mass number as 145.", "The formation energy is relative to bcc Cs, bcc Na, double hcp Pm and Cl₂ molecules.", "Our list of phases has no other structure of this formula, so none was compared.", "Pm is calculated as trivalent, with its 4f electrons held in the core, so their moment and levels are left out. Its PAW file is pslibrary's, regenerated with an added f projector that was set by agreement with VASP.", "Holding 4f in the core leaves false steps in formation energy from one lanthanide to the next. The energy above the hull mostly cancels these steps. A frozen 4f shell overstates the lanthanides' contraction. In our r²SCAN tests against measured cells, insulators' volumes were typically 2% too large with Pr or Nd and 1 to 2% too small with Dy to Tm, against 0.5% too large with Y, La or Lu.", "Promethium has no stable isotope, so this crystal is radioactive.", "The gap in r²SCAN+rVV10 is usually too narrow, but the 4f levels that are left out, above all Pr's and Tb's, can really lie inside a wide gap, and make the real one narrower still."], "structure": {"cell": {"a": 10.775}, "sites": [["Cs", "8c", 0.25, 0.25, 0.25], ["Na", "4a", 0, 0, 0], ["Pm", "4b", 0.5, 0.5, 0.5], ["Cl", "24e", 0.2502, 0, 0]], "relaxed_in": "r²SCAN+rVV10", "before_relaxation": {"source": "a guess, made by putting other elements into another crystal's structure, and relaxing or resizing it with learned potentials", "space_group": "Fm-3m", "cell": {"a": 10.887}, "sites": [["Cs", "8c", 0.25, 0.25, 0.25], ["Na", "4a", 0, 0, 0], ["Pm", "4b", 0.5, 0.5, 0.5], ["Cl", "24e", 0.254, 0, 0]]}}, "values": {"formation_energy_eV_per_atom": -2.514, "energy_above_hull_meV_per_atom": 0, "band_gap_eV": 5.48, "gap_is_direct": true, "least_direct_gap_eV": 5.48, "density_g_per_cm3": 3.43, "volume_Å3_per_atom": 31.27, "magnetic_order_without_4f_moments": "none", "dimensions_of_bonding": 3, "is_polar": false, "nearest_neighbours_Å": {"Pm–Cl": 2.69, "Na–Cl": 2.7, "Cs–Cl": 3.81}, "neighbours": {"Cs": "12 Cl at 3.81 Å [CsCl₁₂ cuboctahedron]", "Na": "6 Cl at 2.70 Å [NaCl₆ octahedron]", "Pm": "6 Cl at 2.69 Å [PmCl₆ octahedron]", "Cl": "1 Pm at 2.69 Å, 1 Na at 2.70 Å and 4 Cs at 3.81 Å"}, "lowest_mixture_of_other_formulas": [{"formula": "Cs3PmCl6", "space_group": "C2/c", "share_of_atoms": 0.667, "formation_energy_eV_per_atom": -2.545, "structure_is_by_analogy": true}, {"formula": "NaCl", "space_group": "Fm-3m", "share_of_atoms": 0.2, "formation_energy_eV_per_atom": -2.147, "structure_is_from": "the Materials Project"}, {"formula": "PmCl3", "space_group": "P6_3/m", "share_of_atoms": 0.133, "formation_energy_eV_per_atom": -2.756, "structure_is_by_analogy": true}], "energy_above_that_mixture_meV_per_atom": -20}, "notes_on_the_results": {"notes": ["Through its 6 Cl, Na shares corners with 6 Pm. Through its 6 Cl, Pm shares corners with 6 Na. That count leaves out Cs.", "The relaxed crystal is itself among the listed phases, one built by analogy with a form of Cs₂NaSmCl₆.", "No moments survive from a start with parallel spins.", "The band gap is direct, at Γ."], "on_the_method": {"known_error": "On compounds with a large volume per atom in our tests, it missed measured formation enthalpies by 0.06 eV per atom and volumes by 1.7% on average. Its competing phases and elements may have used any of our builds. Put on one zero, their energies agreed within 0.13 meV per atom in nine of ten, but about one magnetic run in fifty ended in another state."}}, "run_times": {"relaxation_and_ground_state": ["The learned potential PET-OMat, first guess at the structure, which DFT may not use (10 atoms): 5 s on 4 vCPUs (AMD EPYC).", "Our DFT code, r²SCAN+rVV10 single point, 2 runs (10 atoms): 9 s (5×5×5 k-mesh) and 12 s (3×3×3 k-mesh, spin-polarised) on 4 vCPUs (Intel Xeon).", "Our DFT code, r²SCAN+rVV10 relaxation (10 atoms, 3×3×3 k-mesh, 5 steps): 14 s on 4 vCPUs (Intel Xeon).", "Our DFT code, r²SCAN+rVV10 single point with band energies, 2 runs (10 atoms, 3×3×3 k-mesh): 6 s (bands at 2 k-points) and 9 s (bands at 20 k-points) on 4 vCPUs (Intel Xeon).", "Together these used 3.7 vCPU-minutes."]}}